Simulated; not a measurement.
{"formula": "Mg3HgTe4", "space_group": "P-43m", "property": "Raman spectrum", "method": {"name": "harmonic modes at Γ, from force constants by displacements in r²SCAN+rVV10, and Born charges and Raman tensors by perturbation theory in r²SCAN, with Placzek's formula for a powder's areas at 532 nm and 300 K, off resonance", "program": "The DFT code, with our own scripts for the modes, their symmetries and their areas", "known_error": "In our tests on 40 insulators, half of 110 measured Raman lines were met within 1.4%, and nine in ten within 7%; the line of largest area was the one that is measured strongest in 8 of 10 crystals (whose spectra we took from memory), and no efficiency was set against a measured one."}, "notes": ["Strongest means of largest area. Widths aren't calculated, and a narrow line may stand taller.", "Only a few kinds of bond are examined in naming a mode's motion, so it may also stretch others.", "The values leave out spin–orbit coupling.", "The remaining notes are on the crystal's structure and ground state.", "The gap in r²SCAN+rVV10 is typically 20 to 30% too narrow, by our tests.", "With spin–orbit coupling a gap in r²SCAN+rVV10 is usually too narrow, so it needn't be nearer the real one than the gap without."], "caution": "Some of these results are doubtful; see the notes after them.", "structure": {"cell": {"a": 6.459}, "sites": [["Mg", "3c", 0, 0.5, 0.5], ["Hg", "1a", 0, 0, 0], ["Te", "4e", 0.2538, 0.2538, 0.2538]], "relaxed_in": "r²SCAN+rVV10", "starting_structure": "a calculated one, made by putting other elements into a structure from the Materials Project or the Crystallography Open Database and relaxing it with the learned potential PET-OMat"}, "values": {"lines_allowed_by_symmetry": 6, "strongest_line_cm-1": 125, "strongest_line_percent_of_area": 81, "strongest_line_efficiency_1e-9_per_cm_per_sr": 1600, "total_efficiency_1e-9_per_cm_per_sr": 1900, "lines": [{"frequency_cm-1": 31, "symmetry": "T2", "area_percent_of_strongest": null, "kinetic_energy_and_motion": "Te 48%, Hg 43%"}, {"frequency_cm-1": 118, "symmetry": "T2", "area_percent_of_strongest": 12, "kinetic_energy_and_motion": "Te 68%, Hg 31%; stretches Hg–Te"}, {"frequency_cm-1": 124, "symmetry": "E", "area_percent_of_strongest": 5, "kinetic_energy_and_motion": "Te 100%"}, {"frequency_cm-1": 125, "symmetry": "A1", "area_percent_of_strongest": 100, "kinetic_energy_and_motion": "Te 100%; stretches Hg–Te"}, {"frequency_cm-1": 247, "symmetry": "T2", "area_percent_of_strongest": "<1", "kinetic_energy_and_motion": "Mg 84%, Te 16%; stretches Mg–Te"}, {"frequency_cm-1": 271, "symmetry": "T2", "area_percent_of_strongest": 6, "kinetic_energy_and_motion": "Mg 97%; stretches Mg–Te"}], "optical_modes_by_where_symmetry_allows_them": {"Raman": "A1 + E", "Raman and infrared": "4T2", "neither Raman nor infrared": "2T1"}, "mean_electronic_permittivity": 6.29}, "ground_state": {"method": "r²SCAN+rVV10", "program": "dft", "energy_above_hull_meV_per_atom": 10, "magnetic_order": "none"}, "notes_on_the_results": {"notes": ["Its lines under 50 cm⁻¹ aren't counted among the strongest, in the shares or in the efficiencies. They lie close to the laser's own line, and their areas go nearly as the inverse square of an unsure frequency. As calculated, and in percent of the strongest line above 50 cm⁻¹, the area is 381 at 31 cm⁻¹.", "In the vibration at 125 cm⁻¹, with the largest move of an atom taken as 0.1 Å, the first-order changes of length include +0.03 Å for Mg–Te (2.78 Å long) and −0.10 Å for Hg–Te (2.84 Å long).", "With a least direct gap of only 1.56 eV in r²SCAN+rVV10, the Raman strengths are rough, and in our test a gap of 1.2 eV gave ZnO the wrong strongest line. They grow fast as a gap narrows, so any error in the gap shows in them, and a laser of 2.33 eV that is near the real gap, or above it, gives other strengths, by resonance.", "Polar modes are given at their transverse frequencies, with only the Raman area that is scattered within about 15 cm⁻¹ of those. Their longitudinal and oblique waves scatter at other frequencies, up to 285 cm⁻¹, and are left out of the lines, the total and the shares.", "A separate calculation of its harmonic spectrum, by frozen waves, found no imaginary mode at its own wavevectors."]}, "run_times": {"this_property": ["r²SCAN+rVV10 finite-difference Γ-point phonons with their ground state (8 atoms, 54 k-points): 21 s on 16 vCPUs (AMD EPYC).", "r²SCAN DFPT permittivity and Born charges with their ground state (8 atoms, 54 k-points, further k-points of its own for the field's response): 50 s on 4 vCPUs (AMD EPYC).", "r²SCAN DFPT Raman tensors and χ⁽²⁾ with their ground state (8 atoms, 4×4×4 k-mesh, 7×7×7 k-mesh for the density and further k-points of its own for the field's response): 72 s on 16 vCPUs (AMD EPYC).", "Together these used 28 vCPU-minutes."]}}